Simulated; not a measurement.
{"formula": "MgSiO3", "space_group": "C2/c", "property": "point defect", "of": {"defect": "interstitial O"}, "method": {"name": "HSE06 supercell at one k-point, with the atoms held where r²SCAN left them after a search in PBEsol, and corrected for its size", "program": "VASP 6.6.1, with our DFT code for the band gap and the permittivities, and pydefect 0.10.1 for the correction", "known_error": "This sort of defect wasn't checked systematically, but donors' levels deeper than 0.1 eV were 0.3 eV from measured ones on average, and anion vacancies' 0.5 eV."}, "notes": ["Charges from +2 to −2 were calculated, in a supercell of 80 atoms whose images lie 10.1 Å apart. There, at one mean-value k-point, away from Γ, VASP relaxed 16 defect structures with PBEsol, and then, with r²SCAN, the best at each charge that the defect held. A relaxation stops, often at its first step in the second functional, once it is predicted to gain under 4 meV more in the first or 8 meV in the second, and that gain is counted. One that runs out of steps may have up to 50 meV left. The size correction (after Kumagai and Oba) uses a static permittivity of 6.0 to 7.0 by axis.", "Each charge's spin was chosen at a k-point that splits degenerate levels, and in PBEsol unless another came close there, so a higher one may be the true one. Only its likeliest places were calculated, so a lower one may have been missed. Only the nearest neighbours are listed, so longer bonds may be left out.", "The remaining notes are on the crystal's structure and ground state.", "The gap in r²SCAN is typically 20 to 30% too narrow, by our tests."], "caution": "Some of these results are doubtful; see the notes after them.", "structure": {"cell": {"a": 10.064, "b": 8.719, "c": 5.309, "beta": 112.5}, "sites": [["Mg", "4e", 0, 0.0976, 0.25], ["Mg", "4e", 0, 0.7378, 0.25], ["Si", "8f", 0.2081, 0.4097, 0.2039], ["O", "8f", 0.1183, 0.0931, 0.6647], ["O", "8f", 0.1222, 0.2521, 0.1579], ["O", "8f", 0.1513, 0.4709, 0.8827]], "relaxed_in": "r²SCAN", "starting_structure": "a calculated one from the Materials Project"}, "values": {"host_band_gap_eV": 6.58, "stable_charges": [1, 0, -1, -2], "transition_levels": [{"charges": "+1/0", "above_valence_band_eV": 1.07, "below_conduction_band_eV": 5.52}, {"charges": "0/-1", "above_valence_band_eV": 2.94, "below_conduction_band_eV": 3.65}, {"charges": "-1/-2", "above_valence_band_eV": 2.99, "below_conduction_band_eV": 3.59}]}, "ground_state": {"method": "r²SCAN", "program": "our DFT code", "energy_above_hull_meV_per_atom": 7, "magnetic_order": "none"}, "notes_on_the_results": {"notes": ["VASP then ran HSE06 on four of the defect's structures and on the perfect cell, with the atoms held. Those are the states that were stable in r²SCAN or might become so, and the hybrid hasn't tested any other charge. The valence-band top is the perfect cell's highest level, moved by r²SCAN's step from its k-point to the true top, and the gap of 6.6 eV is HSE06's by our DFT code.", "As the Fermi level rises through the gap, the defect's charge goes from +1 to 0, then −1, then −2. (+1/0) lies 1.07 eV above the valence-band top and 5.52 eV below the conduction-band bottom. (0/−1) lies 2.94 eV above the valence-band top and 3.65 eV below the conduction-band bottom. (−1/−2) lies 2.99 eV above the valence-band top and 3.59 eV below the conduction-band bottom.", "Counting from the valence-band top, the study from r²SCAN's energies, in the same gap, has (+1/0) at 1.15 eV; (0/−1) at 2.76 eV; (−1/−2) at 3.11 eV.", "At a charge of −2, it has 2 Si at 1.71 to 1.84 Å and 1 Mg at 2.08 Å, and 2 O atoms have moved 0.7 Å away from it. At a charge of −1, with one unpaired electron and 92% of the atoms' spin on two O, it has 2 Si at 1.74 to 1.92 Å, 1 O at 2.02 Å and 1 Mg at 2.35 Å. At a charge of 0, it has 1 O at 1.53 Å and 1 Si at 1.86 Å, and one O atom has moved 0.9 Å away from it. At a charge of +1, with one unpaired electron and 83% of the atoms' spin on two O, it has 1 O at 1.35 Å, and one O atom has moved 0.8 Å away from it.", "At a charge of +1, HSE06 leaves a force of 1.4 eV/Å, net of any in the perfect cell, on an atom, so that state might gain up to some tenths of an eV by relaxing.", "The charge −1 is stable by only 0.03 eV, which is within this method's error, so it may not be stable at all. HSE06 often makes so wide a gap too narrow, by a few tenths of an eV or, in the widest, by over 2 eV, so levels may lie further from one edge or both than is given, and one just inside the true gap may be missed.", "The remaining notes are on the crystal's structure and ground state.", "The crystal lies 7 meV per atom above another structure of this formula, a measured one (COD 1548551) in space group P2_1/c."]}, "run_times": {"this_property": ["Our DFT code, r²SCAN single point (20 atoms, 45 k-points): 10 s on 4 vCPUs (AMD EPYC 7R43).", "Our DFT code, HSE06 single point with band energies (20 atoms, 30 k-points, bands at 1 k-point): 41 s on 16 vCPUs (AMD EPYC).", "Our DFT code, r²SCAN single point with band energies (20 atoms, 100 k-points, bands at 4 k-points): 12 s on 4 vCPUs (AMD EPYC).", "Our DFT code, r²SCAN DFPT Γ-point phonons, permittivity and Born charges with their ground state (20 atoms, 45 k-points, further k-points of its own for the field's response): 2.0 min on 4 vCPUs (Intel Xeon Platinum 8488C).", "pydefect, finite-size charge corrections, 18 runs: 2 to 3 s each on 4 vCPUs, summing to 49 s.", "Its runs, timed or not, include those on the perfect crystal, and the semilocal search for the defect's structures."]}}